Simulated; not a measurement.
{"material": "amorphous Sb₇Se₉₃", "family": "infrared chalcogenide glasses", "design": {"base": "Se", "second": "Sb", "second_percent": 7, "third": null, "third_percent": 0, "fourth": null, "fourth_percent": 0}, "nominal_atomic_percent": {"Sb": 7.0, "Se": 93.0}, "method": "One cell of this glass, which learned potentials quenched from the melt and DFT then relaxed. One cell's values scatter about the glass's. The melts were cooled under a load, which was chosen to bring six trial glasses near their measured densities. So fast a quench leaves more disorder than a real glass has, and the composition may really crystallise or unmix. VASP then calculated the cells in r²SCAN+rVV10 at one k-point, without spin. A cell counts as relaxed if no force is over 0.15 eV/Å. A learned potential proposes how the ions follow a strain or a field, and directions in which it slides are pinned. That can leave one cell's modulus a fifth too high. The moduli are Voigt's averages, an upper bound. Neighbours are counted within 0.4 Å of the sum of their covalent radii but not across four-membered rings, and their means are over the atoms. The mean bond length averages each kind of bond's median. The formation energy is from the elements' crystals and molecules, whose runs had their own cutoff and k-meshes, with no correction. The electrons' responses are plain r²SCAN's. The spectrum is of independent electrons on a finer mesh, with the empty bands raised by HSE06's shift. Tauc's line is fitted where α is 100,000 to 400,000 per cm. The index is at 1550 nm, from that spectrum alone. The index leaves out the defects' absorption, below the Tauc gap or under 0.25 eV in r²SCAN. A nearly gapless cell's index can be a fifth from the others'.", "check_against_measurements": {"summary": "Against measurements on chalcogenide films and glasses, this method's mean error, and its root-mean-square error in a change, were: density 3% low and 4% (32 cases, and 1 with no value); Young's modulus 14% low and 20% (32 cases); index 7% high and 11% (18 cases); dielectric constant κ 4% high and 24% (8 cases, and 2 with no value); Tauc gap 22% low and 29% (27 cases). Over amorphous materials of all sorts, they were 1% high and 2% for 50 bond lengths, and 1% high and 13% for 53 coordination numbers. Between like materials the Tauc gap did no better than predicting no change. There were too few cases to judge dielectric constant κ. No formation energy or thermal conductivity was compared.", "properties": {"density": {"bar": "met", "least_change_taken_as_resolved": "10%"}, "Young's modulus": {"bar": "missed, with an error in a change of 20%, against a bar of 13% and 44% for predicting no change", "least_change_taken_as_resolved": "22%"}, "refractive index": {"bar": "missed, with an error in a change of 11%, against a bar of 3.5% and 22% for predicting no change", "least_change_taken_as_resolved": "13%"}, "mean bond length": {"bar": "missed, with an error in a change of 2.7% among films, against a bar of 2% and 22% for predicting no change", "least_change_taken_as_resolved": "4%"}, "mean coordination number": {"bar": "missed, with an error in a change of 13% (15% among films), against a bar of 10% and 69% for predicting no change", "least_change_taken_as_resolved": "17%"}}, "failed": {"Tauc gap, between like materials": "an error in a change of 29%, against a bar of 9% and 24% for predicting no change"}}, "atoms_in_the_cell": {"Sb": 6, "Se": 92}, "density_g_per_cm3": 4.316, "youngs_modulus_gpa": 11.226, "mean_bond_length_angstrom": 2.408, "formation_energy_ev_per_atom": 0.06, "bulk_modulus_gpa": 10.436, "shear_modulus_gpa": 4.25, "failures": [], "structure_from_the_learned_potential": {"cubic_cell_side_angstrom": 14.421, "positions_angstrom": {"Sb": [[5.711, 9.998, 2.735], [8.849, 4.336, 12.816], [1.305, 5.81, 13.102], [10.032, 12.484, 13.563], [5.462, 6.177, 8.564], [4.902, 0.113, 12.322]], "Se": [[1.388, 0.275, 9.549], [6.762, 12.625, 12.46], [3.504, 11.261, 2.058], [11.241, 9.406, 3.359], [12.052, 13.946, 3.607], [4.24, 12.4, 6.582], [8.69, 3.909, 6.92], [13.246, 13.015, 5.381], [13.598, 10.159, 11.758], [0.071, 2.357, 4.574], [11.202, 11.461, 8.06], [14.077, 0.128, 12.591], [9.719, 4.241, 8.985], [10.653, 11.205, 11.345], [3.977, 2.472, 2.492], [6.097, 2.206, 11.35], [12.641, 1.643, 7.867], [11.786, 4.617, 11.298], [1.944, 3.191, 5.771], [2.672, 9.051, 7.688], [4.258, 6.379, 10.876], [10.218, 7.134, 6.323], [4.936, 9.203, 5.091], [3.129, 5.085, 0.386], [2.67, 11.16, 12.176], [14.222, 6.801, 9.775], [8.949, 1.155, 2.904], [4.522, 3.466, 8.153], [12.314, 10.955, 6.005], [0.902, 3.359, 12.267], [12.97, 9.155, 13.823], [0.241, 6.871, 3.04], [6.656, 12.7, 9.448], [9.607, 8.09, 8.31], [12.469, 3.761, 13.558], [9.338, 4.708, 2.943], [9.767, 2.87, 1.492], [12.929, 4.005, 5.127], [3.028, 6.639, 7.735], [12.715, 7.196, 6.315], [11.024, 1.57, 10.736], [9.011, 10.338, 0.282], [11.382, 5.814, 3.039], [9.142, 10.413, 7.87], [4.176, 9.731, 9.342], [6.45, 0.693, 0.643], [13.018, 0.139, 0.271], [6.894, 12.782, 3.906], [1.374, 8.031, 1.312], [7.546, 1.837, 6.945], [12.402, 6.841, 11.292], [2.908, 4.802, 4.392], [10.546, 1.123, 4.595], [4.48, 0.266, 2.042], [4.681, 13.992, 9.761], [8.979, 9.566, 11.229], [5.885, 9.4, 12.373], [3.469, 0.121, 6.077], [8.532, 14.136, 9.693], [4.88, 7.847, 1.442], [8.155, 5.293, 10.462], [9.067, 12.042, 3.622], [6.167, 5.761, 3.948], [2.424, 2.86, 0.727], [1.984, 11.841, 3.8], [3.974, 9.91, 13.676], [12.925, 3.934, 7.495], [6.901, 12.817, 0.449], [9.487, 8.532, 13.257], [13.556, 5.501, 0.154], [3.161, 2.899, 11.703], [6.606, 12.811, 6.299], [0.452, 0.892, 7.512], [2.61, 3.358, 9.394], [9.174, 0.234, 7.5], [0.892, 12.336, 9.435], [9.495, 1.809, 12.581], [1.746, 6.811, 4.833], [12.25, 14.045, 11.227], [6.379, 3.593, 13.26], [1.463, 11.75, 7.29], [1.336, 9.397, 11.3], [2.243, 14.128, 4.002], [0.079, 9.976, 0.97], [13.48, 8.349, 8.133], [12.323, 12.331, 0.445], [6.542, 7.502, 5.465], [6.825, 6.599, 1.84], [6.195, 8.864, 8.593], [9.1, 9.698, 4.21], [11.069, 7.769, 1.7], [5.909, 7.04, 12.387]]}}, "structure_relaxed_by_dft": {"cubic_cell_side_angstrom": 14.544, "positions_angstrom": {"Sb": [[5.029, 9.757, 2.524], [9.226, 4.072, 12.776], [1.27, 5.529, 12.93], [10.158, 12.286, 14.032], [4.36, 6.575, 9.088], [4.922, 0.023, 12.358]], "Se": [[1.282, 0.22, 9.957], [6.892, 12.862, 12.547], [2.732, 11.039, 2.222], [11.811, 9.112, 3.105], [12.549, 0.048, 4.103], [4.986, 13.022, 6.289], [9.144, 4.057, 6.984], [13.35, 13.649, 6.088], [13.528, 10.025, 11.808], [0.482, 2.71, 4.811], [11.198, 11.625, 8.221], [14.236, 14.501, 13.192], [10.044, 4.979, 9.031], [10.586, 11.2, 11.644], [3.617, 2.27, 2.623], [6.068, 2.204, 11.451], [13.014, 2.069, 8.126], [11.891, 4.12, 11.331], [2.22, 3.869, 5.914], [2.344, 9.926, 7.922], [4.085, 6.739, 11.69], [10.488, 7.338, 6.241], [4.816, 9.35, 5.085], [3.153, 4.25, 14.231], [2.396, 11.201, 12.057], [14.088, 6.662, 9.966], [9.141, 0.935, 2.997], [5.391, 4.264, 8.479], [12.711, 11.438, 6.403], [0.763, 3.609, 11.222], [12.91, 8.931, 13.843], [0.206, 6.635, 2.941], [6.679, 12.66, 9.445], [9.661, 8.24, 8.198], [12.705, 3.288, 13.561], [9.204, 4.471, 2.541], [9.901, 2.52, 1.408], [13.195, 4.131, 5.217], [2.124, 6.756, 8.176], [12.947, 7.684, 6.477], [11.208, 1.148, 10.999], [8.963, 10.15, 0.452], [11.204, 5.54, 3.098], [9.194, 10.523, 7.677], [4.18, 9.982, 9.482], [6.416, 0.754, 0.679], [13.106, 14.284, 0.727], [7.253, 12.292, 3.378], [1.229, 7.608, 1.034], [7.884, 2.186, 7.432], [12.151, 6.436, 11.434], [3.202, 5.441, 4.495], [10.642, 1.328, 4.733], [4.366, 0.181, 1.875], [4.8, 14.058, 9.761], [8.892, 9.581, 11.452], [5.859, 9.898, 12.582], [3.648, 0.32, 5.797], [8.554, 14.031, 9.781], [4.335, 7.352, 1.703], [8.232, 4.973, 10.515], [9.57, 12.104, 3.314], [6.926, 6.377, 4.107], [1.882, 2.955, 1.23], [1.9, 11.767, 4.304], [3.847, 10.396, 13.71], [13.286, 4.321, 7.579], [6.879, 12.994, 0.406], [9.373, 8.426, 13.428], [13.688, 5.13, 14.466], [3.111, 2.951, 11.153], [7.12, 13.437, 5.5], [0.718, 1.296, 7.938], [3.415, 3.082, 8.772], [9.299, 0.262, 7.696], [0.454, 12.625, 9.455], [9.438, 1.456, 12.541], [1.663, 7.211, 4.659], [12.526, 13.875, 11.752], [6.612, 3.616, 13.257], [1.901, 12.186, 7.61], [1.168, 9.282, 11.404], [2.163, 14.077, 4.036], [0.099, 9.652, 0.719], [13.312, 8.457, 8.602], [12.503, 12.027, 0.691], [7.04, 8.546, 4.966], [6.628, 6.754, 1.788], [5.826, 8.642, 8.48], [10.067, 9.965, 4.362], [11.08, 7.441, 1.648], [6.084, 7.495, 12.576]]}}, "run_times": ["melt and quench on a learned NEP in LAMMPS, and an anneal on PET-MAD-S 1.6, 6 runs (98 to 104 atoms): 976 to 1,473 s each on 4 vCPUs (AMD EPYC).", "r²SCAN+rVV10 relaxation in VASP, 6 runs (98 to 104 atoms): 1,733 to 3,901 s each on 16 vCPUs (AMD EPYC).", "r²SCAN response to a field in VASP, 2 runs (103 to 104 atoms): 3,449 to 4,012 s each on 16 vCPUs (AMD EPYC).", "r²SCAN+rVV10 force constants in VASP, 2 runs (103 to 104 atoms): 612 to 615 s each on 16 vCPUs (AMD EPYC, Intel Xeon).", "r²SCAN+rVV10 elastic constants in VASP, 6 runs (98 to 104 atoms): 817 to 1,988 s each on 16 vCPUs (AMD EPYC, Intel Xeon).", "HSE06 levels in VASP, 4 runs (98 to 104 atoms): 247 to 307 s each on 16 vCPUs (AMD EPYC).", "r²SCAN optical spectrum in VASP, 4 runs (98 to 104 atoms): 564 to 787 s each on 16 vCPUs (AMD EPYC, Intel Xeon).", "r²SCAN response to a field in VASP, with no result, 2 runs: 144 to 8,449 s each on 16 vCPUs (AMD EPYC)."]}